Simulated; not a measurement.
{"subject": "A step of wet etching: the Si–Si bond of Si(OH)–Si under the dimer of a nine-atom cage cut from Si(100) and capped with H, attacked in water by water, with 3 further water molecules", "context": "The cluster is a free molecule that stands for one site of silicon, with no lattice to hold it. The etchant is met in rinses and every aqueous bath. Clusters and etchants are crossed systematically, so this needn't be a workable etch, and one step's rate isn't a film's etch rate.", "cluster_smiles": "O[Si:1]12[SiH2][SiH]3[SiH2][SiH]1[SiH2][SiH]([SiH2]3)[SiH2:2]2", "etchant_smiles": "[OH2:3]", "numbered_atoms": "1 is the centre, 2 leaves it, and 3 or an atom like it attacks. Protons on N, O, S and halogens are free to move, so the names are of the starting forms.", "total_charge": 0, "method": {"search": "A learned potential (OrbMol-v2), with a correction for the solvent that we fitted to DFT, searched at random for the complexes, intermediates and saddles, with protons passing directly or by way of the other molecules. It kept only paths on which the named etchant breaks the named bond, though a water may bind the centre too, and which leave the cluster's other bonds whole. So an attack by another of the molecules, on another bond or on a capping group may be faster. Most of that search ran on a quicker network that we taught to copy the potential, which then refined the lowest. All structures are closed shells, so no path by way of radicals, or of the solid's own electrons and holes, was searched.", "structures_and_vibrations": "B3LYP-D4 in PySCF, in a C-PCM continuum of water with SMD's radii (but at least 2 Å for metals), then converged the lowest candidates, followed each saddle downhill to both its ends by relaxations in short steps, and gave the vibrations, by differences of its forces. Its basis is def2-SVP on H to F, and def2-TZVP on heavier atoms without the main groups' f functions, with diffuse functions on N, chalcogens and halogens. Every structure, vibration and energy here is from DFT or beyond. ", "energies": "Final energies are single points by PySCF, in the def2-TZVPD basis with density fitting, in SMD's continuum of water at 25 °C, with SMD18's radii for Br and I and at least 2 Å for each metal. Elements past Kr have def2's scalar-relativistic core potentials, and there is no other relativity, no spin–orbit coupling and no counterpoise correction. The second continuum is C-PCM, with 1.2 times the van der Waals radii (1.32 Å for H, and at least 2.4 Å for metals) and no surface tensions. The values in a vacuum are on the same structures. There most ions with two or more negative charges don't bind their last electrons, which only the basis holds in. CCSD(T) is a composite estimate of its basis limit in a vacuum, with ωB97M-V's solvation energy added: Hartree–Fock in quadruple zeta, MP2's correlation extrapolated from triple and quadruple zeta (both by PySCF), and Psi4's DLPNO-CCSD(T) less its local MP2 in triple zeta, with its normal cut-offs, but for a tight one on pairs and looser ones on triples. The bases are jun-cc-pV(n+d)Z for H, B to F and Al to Cl, cc-pwCVnZ for the d block, and aug-cc-pwCVnZ less its highest diffuse shell for the heavier p block, with core potentials from Cu on. The d block's outer cores and the heavier p block's d shells are correlated, and other cores are frozen. On 14 small reactions of ours, the local approximation was 0.014 eV (0.6% of their mean size) from canonical CCSD(T) on average, and at most 0.04 eV (3%), and bound every complex a little too weakly.", "charges_and_bond_orders": "Charges, Wiberg's bond orders (both in intrinsic atomic orbitals) and frontier levels are ωB97M-V's in SMD. Atoms are numbered by their lines in that point's own structure, and angles are in degrees.", "free_energies": "A free energy adds to each method's energy the zero-point and thermal terms of a rigid rotor and harmonic oscillator, with Grimme's free-rotor entropy for soft modes, at 1 mol/L. Each state is the lowest arrangement that was found for it, with no symmetry number or entropy of conformers, so values are for one bond. Changes of conformer and of hydrogen bonds, the moves of protons away from an intermediate's centre or within the reactants' and products' complexes, and a metal's uptake of water are all taken to be fast.", "barriers_and_rates": "The barrier is the largest rise in free energy along the path, from the separate reactants, their complex, or any intermediate that is reached before that rise's top. B3LYP-D4, with estimated thermal terms, judges which minima off the path are so reached. But where such a minimum seemed deep enough to raise the barrier, and its way in lay within about 30 kJ/mol of that top, ωB97M-V at 25 °C settles it for all methods. Every method's barrier is along the path that is lowest by ωB97M-V, which needn't be its own lowest. Rates are Eyring's, with no tunnelling or recrossing. The continuum is that of pure water at 25 °C at every temperature, which is a rough stand-in for a hot or concentrated bath, and its own entropy is counted in the energy. Bringing molecules together costs a gas's entropy here, so a barrier from the separate reactants probably grows too fast with temperature, by roughly 15 kJ/mol in 100 K, and these rates give no reliable activation energy."}, "known_errors": "These calculations missed their check against measurements, in every method. On 31 measured rates of molecules in water, ωB97M-V's barriers are 13 kJ/mol (17%) off on average, which is over a hundredfold in rate. It orders 49 of 53 clearly different pairs of molecules' rates rightly, but its differences are about as far off as the measured ones are large. Against 19 etch rates of Si, Ge and their compounds, each taken as one site's barrier, it's 27 kJ/mol (30%) off, and orders only 16 of 21 clear pairs rightly, so it doesn't predict selectivities. Its 22 activation energies are 30 kJ/mol (51%) too low on average. No molecule tested an oxidation, fluoride's attack on Si, or any bond of Si or Ge but Si–O, and nothing tested HfO₂, ZrO₂, a low-k film or any III–V compound but AlN. For Si–Si and Si–H bonds, ωB97M-V's barriers are 4 kJ/mol (5%) off on average against five etch rates of silicon, in baths with no oxidant. In our own tests, three new searches in place of the one, with an earlier and less thorough way of following them up, moved 102 barriers by 4 kJ/mol (6%) on average, 13 of them by over 10, and by at most 26. Converging and vibrating the structures again in a triple-zeta basis on every atom moved 21 smaller cases' barriers by 1.2 kJ/mol (1.4%) on average, and by at most 4. The forces leave out the grid's response. Adding it, on a finer grid, moved 34 structures' free energies by 0.3 kJ/mol on average (0.4% of a typical barrier), and by at most 3.", "separate_reactants": {"about": "The zero of every level is the cluster alone at 1 mol/L, and the etchant together with its waters at 13.8 mol/L, which is pure water's 55.3 shared among such clusters, each in the continuum.", "cluster": {"centre": "Si2", "centre's_charge": 0.56, "centre's_neighbours": [{"atoms": "Si2–Si10", "group": "SiH₂(Si), which leaves", "length_ang": 2.359, "bond_order": 0.94, "charge": 0.19}, {"atoms": "Si2–O1", "group": "OH", "length_ang": 1.675, "bond_order": 0.75, "charge": -0.89, "hydrogen_bonds_accepted": 0, "angle_from_the_leaving_atom": 116}, {"atoms": "Si2–Si3", "group": "SiH₂(Si)", "length_ang": 2.351, "bond_order": 0.97, "charge": 0.21, "angle_from_the_leaving_atom": 105}, {"atoms": "Si2–Si8", "group": "SiH(Si)(Si)", "length_ang": 2.385, "bond_order": 0.92, "charge": -0.01, "angle_from_the_leaving_atom": 104}], "highest_filled_eV": -8.771, "lowest_empty_eV": 0.024}, "etchant_with_its_waters": {"molecules": "4 H₂O", "highest_filled_eV": -11.552}}, "mechanism": "direct: no adduct of the new group was found to lie on the path", "lowest_path_found": [{"point": "the reactants' complex", "molecules": "Si₉H₁₄O + 4 H₂O", "free_energy_at_25_C_kJ_per_mol": {"ωB97M-V": 13.8, "PBE0-D3(BJ)": 9.2, "r²SCAN-D4": 9.4, "LC-ωPBE-D3(BJ)": 11.7, "ωB97M-V in C-PCM": 16.3}, "energy_without_thermal_terms_by_ωB97M-V_kJ_per_mol": -36.4, "centre": "Si2", "centre's_charge": 0.55, "centre's_neighbours": [{"atoms": "Si2–Si10", "group": "SiH₂(Si), which leaves", "length_ang": 2.359, "bond_order": 0.95, "charge": 0.18}, {"atoms": "Si2–O1", "group": "OH", "length_ang": 1.669, "bond_order": 0.76, "charge": -0.88, "hydrogen_bonds_accepted": 1, "angle_from_the_leaving_atom": 116}, {"atoms": "Si2–Si3", "group": "SiH₂(Si)", "length_ang": 2.356, "bond_order": 0.96, "charge": 0.2, "angle_from_the_leaving_atom": 105}, {"atoms": "Si2–Si6", "group": "SiH(Si)(Si)", "length_ang": 2.385, "bond_order": 0.92, "charge": 0.0, "angle_from_the_leaving_atom": 104}]}, {"point": "saddle 1", "what": "Between the two ends of its descents, Si2–O14 forms, Si2–Si10 breaks and H33 moves from O14 to O13.", "unstable_mode_per_cm": "81i", "that_mode_mostly_changes": ["Si2–Si10"], "free_energy_at_25_C_kJ_per_mol": {"ωB97M-V": 90.7, "PBE0-D3(BJ)": 90.3, "r²SCAN-D4": 87.9, "LC-ωPBE-D3(BJ)": 106.1, "ωB97M-V in C-PCM": 100.6}, "energy_without_thermal_terms_by_ωB97M-V_kJ_per_mol": 40.8, "centre": "Si2", "centre's_charge": 0.98, "centre's_neighbours": [{"atoms": "Si2–Si10", "group": "SiH₂(Si), which leaves", "length_ang": 3.223, "bond_order": 0.25, "charge": -0.28}, {"atoms": "Si2–O1", "group": "OH", "length_ang": 1.688, "bond_order": 0.69, "charge": -0.86, "hydrogen_bonds_accepted": 1, "angle_from_the_leaving_atom": 79}, {"atoms": "Si2–Si3", "group": "SiH₂(Si)", "length_ang": 2.348, "bond_order": 0.94, "charge": 0.18, "angle_from_the_leaving_atom": 78}, {"atoms": "Si2–Si6", "group": "SiH(Si)(Si)", "length_ang": 2.362, "bond_order": 0.92, "charge": -0.02, "angle_from_the_leaving_atom": 88}, {"atoms": "Si2–O14", "group": "OH", "length_ang": 1.733, "bond_order": 0.62, "charge": -0.85, "hydrogen_bonds_accepted": 1, "angle_from_the_leaving_atom": 175}], "other_changing_bonds": [{"atoms": "O13–H33", "length_ang": 1.026, "bond_order": 0.65}, {"atoms": "O14–H33", "length_ang": 1.548, "bond_order": 0.18}]}, {"point": "intermediate 1", "what": "an intermediate with the bond broken and a new group on the centre", "molecules": "Si₉H₁₅O₂⁻ + H₃O⁺ + 2 H₂O", "free_energy_at_25_C_kJ_per_mol": {"ωB97M-V": 82.5, "PBE0-D3(BJ)": 80.0, "r²SCAN-D4": 72.9, "LC-ωPBE-D3(BJ)": 96.6, "ωB97M-V in C-PCM": 92.6}, "energy_without_thermal_terms_by_ωB97M-V_kJ_per_mol": 32.2, "centre": "Si2", "centre's_charge": 1.08, "centre's_neighbours": [{"atoms": "Si2–Si10", "group": "SiH₂(Si), which leaves", "length_ang": 4.075, "bond_order": 0, "charge": -0.32}, {"atoms": "Si2–O1", "group": "OH", "length_ang": 1.676, "bond_order": 0.7, "charge": -0.87, "hydrogen_bonds_accepted": 1, "angle_from_the_leaving_atom": 51}, {"atoms": "Si2–Si3", "group": "SiH₂(Si)", "length_ang": 2.369, "bond_order": 0.92, "charge": 0.15, "angle_from_the_leaving_atom": 77}, {"atoms": "Si2–Si6", "group": "SiH(Si)(Si)", "length_ang": 2.357, "bond_order": 0.92, "charge": -0.03, "angle_from_the_leaving_atom": 93}, {"atoms": "Si2–O13", "group": "OH", "length_ang": 1.672, "bond_order": 0.76, "charge": -0.86, "hydrogen_bonds_accepted": 1, "angle_from_the_leaving_atom": 152}]}, {"point": "saddle 2", "what": "Between the two ends of its descents, H29 moves from O11 to O13 and H33 moves from O13 to Si10.", "unstable_mode_per_cm": "1004i", "that_mode_mostly_changes": ["O13–H33", "Si10–H33"], "free_energy_at_25_C_kJ_per_mol": {"ωB97M-V": 85.1, "PBE0-D3(BJ)": 78.1, "r²SCAN-D4": 65.5, "LC-ωPBE-D3(BJ)": 94.8, "ωB97M-V in C-PCM": 93.0}, "energy_without_thermal_terms_by_ωB97M-V_kJ_per_mol": 51.0, "centre": "Si2", "centre's_charge": 1.12, "centre's_neighbours": [{"atoms": "Si2–Si10", "group": "SiH₂(Si), which leaves", "length_ang": 3.928, "bond_order": 0, "charge": -0.13}, {"atoms": "Si2–O1", "group": "OH", "length_ang": 1.68, "bond_order": 0.71, "charge": -0.87, "hydrogen_bonds_accepted": 1, "angle_from_the_leaving_atom": 150}, {"atoms": "Si2–Si3", "group": "SiH₂(Si)", "length_ang": 2.379, "bond_order": 0.91, "charge": 0.14, "angle_from_the_leaving_atom": 79}, {"atoms": "Si2–Si6", "group": "SiH(Si)(Si)", "length_ang": 2.373, "bond_order": 0.89, "charge": -0.07, "angle_from_the_leaving_atom": 92}, {"atoms": "Si2–O13", "group": "OH", "length_ang": 1.644, "bond_order": 0.78, "charge": -0.91, "hydrogen_bonds_accepted": 1, "angle_from_the_leaving_atom": 48}], "other_changing_bonds": [{"atoms": "Si10–H33", "length_ang": 1.891, "bond_order": 0.48}, {"atoms": "O11–H29", "length_ang": 1.052, "bond_order": 0.6}, {"atoms": "O13–H29", "length_ang": 1.461, "bond_order": 0.23}, {"atoms": "O13–H33", "length_ang": 1.191, "bond_order": 0.43}], "other_imaginary_modes_counted_as_real_per_cm": ["49i"]}, {"point": "the products' complex", "molecules": "Si₉H₁₆O₂ + 3 H₂O", "free_energy_at_25_C_kJ_per_mol": {"ωB97M-V": -76.9, "PBE0-D3(BJ)": -55.4, "r²SCAN-D4": -70.0, "LC-ωPBE-D3(BJ)": -66.4, "ωB97M-V in C-PCM": -75.2}, "energy_without_thermal_terms_by_ωB97M-V_kJ_per_mol": -116.4, "centre": "Si2", "centre's_charge": 1.09, "centre's_neighbours": [{"atoms": "Si2–Si10", "group": "SiH₃(Si), which leaves", "length_ang": 4.373, "bond_order": 0, "charge": 0.41}, {"atoms": "Si2–O1", "group": "OH", "length_ang": 1.654, "bond_order": 0.79, "charge": -0.92, "hydrogen_bonds_accepted": 0}, {"atoms": "Si2–Si3", "group": "SiH₂(Si)", "length_ang": 2.367, "bond_order": 0.93, "charge": 0.17}, {"atoms": "Si2–Si6", "group": "SiH(Si)(Si)", "length_ang": 2.36, "bond_order": 0.91, "charge": -0.04}, {"atoms": "Si2–O14", "group": "OH", "length_ang": 1.662, "bond_order": 0.74, "charge": -0.88, "hydrogen_bonds_accepted": 1}]}], "barrier": {"at_25_C_kJ_per_mol": {"ωB97M-V": 90.7, "PBE0-D3(BJ)": 90.3, "r²SCAN-D4": 87.9, "LC-ωPBE-D3(BJ)": 106.1, "ωB97M-V in C-PCM": 100.6}, "range_over_the_methods_kJ_per_mol": 18.2, "that_range_as_percent_of_ωB97M-V's_barrier": 20, "by_ωB97M-V_it_runs": "from the separate reactants to saddle 1", "its_parts_by_ωB97M-V_kJ_per_mol": {"energy_in_a_vacuum": 87.4, "the_continuum": -46.5, "zero_point_energy": 3.1, "thermal_enthalpy": -1.4, "minus_T_times_entropy": 48.2}, "the_same_rise_by_the_structures'_B3LYP-D4_kJ_per_mol": 102.7}, "rates": [{"celsius": 25, "barrier_by_ωB97M-V_kJ_per_mol": 90.7, "log10_of_the_rate_per_second_in_pure_water": {"ωB97M-V": -3.1, "PBE0-D3(BJ)": -3.0, "r²SCAN-D4": -2.6, "LC-ωPBE-D3(BJ)": -5.8, "ωB97M-V in C-PCM": -4.8}}, {"celsius": 80, "barrier_by_ωB97M-V_kJ_per_mol": 100.4, "log10_of_the_rate_per_second_in_pure_water": {"ωB97M-V": -2.0, "PBE0-D3(BJ)": -1.9, "r²SCAN-D4": -1.6, "LC-ωPBE-D3(BJ)": -4.3, "ωB97M-V in C-PCM": -3.4}}, {"celsius": 160, "barrier_by_ωB97M-V_kJ_per_mol": 114.7, "log10_of_the_rate_per_second_in_pure_water": {"ωB97M-V": -0.9, "PBE0-D3(BJ)": -0.8, "r²SCAN-D4": -0.5, "LC-ωPBE-D3(BJ)": -2.7, "ωB97M-V in C-PCM": -2.1}}], "another_path": {"mechanism": "associative: the centre takes a new group, and the bond breaks afterwards", "points": ["the reactants' complex", {"point": "saddle 3", "what": "Between the two ends of its descents, Si2–O14 forms, H29 moves from O12 to O11 and H31 moves from O14 to O12.", "unstable_mode_per_cm": "611i", "that_mode_mostly_changes": ["O11–H29", "O12–H29"], "free_energy_at_25_C_kJ_per_mol": {"ωB97M-V": 85.9, "PBE0-D3(BJ)": 78.4, "r²SCAN-D4": 71.3, "LC-ωPBE-D3(BJ)": 88.9, "ωB97M-V in C-PCM": 94.3}, "energy_without_thermal_terms_by_ωB97M-V_kJ_per_mol": 41.0, "note": "By ωB97M-V, with the thermal terms, it lies under a neighbouring minimum, and so is no barrier from that side.", "centre": "Si2", "centre's_charge": 0.8, "centre's_neighbours": [{"atoms": "Si2–Si10", "group": "SiH₂(Si), which leaves", "length_ang": 2.553, "bond_order": 0.71, "charge": -0.02}, {"atoms": "Si2–O1", "group": "OH", "length_ang": 1.734, "bond_order": 0.64, "charge": -0.85, "hydrogen_bonds_accepted": 1, "angle_from_the_leaving_atom": 90}, {"atoms": "Si2–Si3", "group": "SiH₂(Si)", "length_ang": 2.367, "bond_order": 0.91, "charge": 0.16, "angle_from_the_leaving_atom": 90}, {"atoms": "Si2–Si6", "group": "SiH(Si)(Si)", "length_ang": 2.394, "bond_order": 0.89, "charge": -0.03, "angle_from_the_leaving_atom": 93}, {"atoms": "Si2–O14", "group": "OH", "length_ang": 1.841, "bond_order": 0.45, "charge": -0.87, "hydrogen_bonds_accepted": 1, "angle_from_the_leaving_atom": 177}], "other_changing_bonds": [{"atoms": "O11–H29", "length_ang": 1.235, "bond_order": 0.4}, {"atoms": "O12–H29", "length_ang": 1.187, "bond_order": 0.44}, {"atoms": "O12–H31", "length_ang": 1.047, "bond_order": 0.62}, {"atoms": "O14–H31", "length_ang": 1.486, "bond_order": 0.22}]}, {"point": "intermediate 2", "what": "an adduct", "molecules": "Si₉H₁₅O₂⁻ + H₃O⁺ + 2 H₂O", "free_energy_at_25_C_kJ_per_mol": {"ωB97M-V": 90.8, "PBE0-D3(BJ)": 85.9, "r²SCAN-D4": 81.6, "LC-ωPBE-D3(BJ)": 99.8, "ωB97M-V in C-PCM": 100.9}, "energy_without_thermal_terms_by_ωB97M-V_kJ_per_mol": 38.3, "centre": "Si2", "centre's_charge": 0.88, "centre's_neighbours": [{"atoms": "Si2–Si10", "group": "SiH₂(Si), which leaves", "length_ang": 2.832, "bond_order": 0.51, "charge": -0.15}, {"atoms": "Si2–O1", "group": "OH", "length_ang": 1.725, "bond_order": 0.64, "charge": -0.83, "hydrogen_bonds_accepted": 1, "angle_from_the_leaving_atom": 85}, {"atoms": "Si2–Si3", "group": "SiH₂(Si)", "length_ang": 2.347, "bond_order": 0.93, "charge": 0.18, "angle_from_the_leaving_atom": 84}, {"atoms": "Si2–Si6", "group": "SiH(Si)(Si)", "length_ang": 2.371, "bond_order": 0.91, "charge": -0.02, "angle_from_the_leaving_atom": 90}, {"atoms": "Si2–O11", "group": "OH", "length_ang": 1.766, "bond_order": 0.54, "charge": -0.89, "hydrogen_bonds_accepted": 1, "angle_from_the_leaving_atom": 177}]}, {"point": "saddle 4", "what": "Between the two ends of its descents, Si2–Si10 breaks.", "unstable_mode_per_cm": "84i", "that_mode_mostly_changes": ["Si2–Si10"], "free_energy_at_25_C_kJ_per_mol": {"ωB97M-V": 90.9, "PBE0-D3(BJ)": 88.9, "r²SCAN-D4": 86.5, "LC-ωPBE-D3(BJ)": 103.9, "ωB97M-V in C-PCM": 101.7}, "energy_without_thermal_terms_by_ωB97M-V_kJ_per_mol": 39.9, "centre": "Si2", "centre's_charge": 0.97, "centre's_neighbours": [{"atoms": "Si2–Si10", "group": "SiH₂(Si), which leaves", "length_ang": 3.149, "bond_order": 0.29, "charge": -0.26}, {"atoms": "Si2–O1", "group": "OH", "length_ang": 1.705, "bond_order": 0.66, "charge": -0.84, "hydrogen_bonds_accepted": 1, "angle_from_the_leaving_atom": 79}, {"atoms": "Si2–Si3", "group": "SiH₂(Si)", "length_ang": 2.344, "bond_order": 0.94, "charge": 0.19, "angle_from_the_leaving_atom": 78}, {"atoms": "Si2–Si6", "group": "SiH(Si)(Si)", "length_ang": 2.362, "bond_order": 0.92, "charge": -0.02, "angle_from_the_leaving_atom": 88}, {"atoms": "Si2–O11", "group": "OH", "length_ang": 1.724, "bond_order": 0.63, "charge": -0.88, "hydrogen_bonds_accepted": 1, "angle_from_the_leaving_atom": 176}]}, "intermediate 1", "saddle 2", "the products' complex"], "barrier_at_25_C_kJ_per_mol": {"ωB97M-V": 90.9, "PBE0-D3(BJ)": 88.9, "r²SCAN-D4": 86.5, "LC-ωPBE-D3(BJ)": 103.9, "ωB97M-V in C-PCM": 101.7}}, "net_reaction": {"about": "That bond's reaction with the neutral reagent, between separate molecules in the continuum with no explicit water, each at 1 mol/L but for water, which is pure. Against eight measured equilibria, ωB97M-V's net reactions are 28 kJ/mol (109%) too favourable for the four in which HF replaces a borate's OH, and 6 (47%) off on average for the rest.", "smiles": "O + O[Si]12[SiH2][SiH]3[SiH2][SiH]([SiH2][SiH]1[SiH2]3)[SiH2]2 >> O[Si]1(O)[SiH2][SiH]2[SiH2][SiH]([SiH3])[SiH2][SiH]1[SiH2]2", "free_energy_at_25_C_kJ_per_mol": {"ωB97M-V": -75.4, "PBE0-D3(BJ)": -54.2, "r²SCAN-D4": -69.8, "LC-ωPBE-D3(BJ)": -62.3, "CCSD(T)": -65.6, "ωB97M-V in C-PCM": -79.2}, "energy_without_thermal_terms_by_ωB97M-V_kJ_per_mol": -97.1}, "other_saddles_or_held_points": {"about": "These are the structures' own B3LYP-D4 energies, with no thermal terms, above the reactants' complex. None is on the paths above.", "list": [{"between": ["the reactants' complex", "a side reaction's product"], "is_a_saddle": true, "energy_kJ_per_mol": 115.0, "changing_bonds_ang": ["O–H 1.26", "O–H 1.17", "O–H 1.76"]}, {"between": ["the reactants' complex", "an intermediate with the bond broken and a new group on the centre"], "is_a_saddle": true, "energy_kJ_per_mol": 119.2, "changing_bonds_ang": ["Si–Si 3.63"]}, {"between": ["the reactants' complex", "the products' complex"], "is_a_saddle": true, "energy_kJ_per_mol": 122.6, "changing_bonds_ang": ["Si–Si 3.56", "Si–H 2.66", "O–H 1.04", "O–H 1.50"]}]}, "starts_in_the_search": 8806, "series": ["A bond under the dimer of a nine-atom cage cut from Si(100) and capped with H, in which what changes is the centre's groups", "Si–Si bonds of a centre with OH in cages cut from silicon, in which what changes is the site", "Si(OH)–Si under the dimer of a nine-atom cage cut from Si(100) and capped with H with each etchant"], "structures_ang": {"the separate cluster": ["O 1.632 2.404 2.066", "Si 0.720 1.364 1.121", "Si -0.657 0.031 2.483", "Si -0.992 -1.826 1.080", "Si -2.160 -1.159 -0.849", "Si -1.082 0.624 -1.941", "Si 1.153 0.042 -2.372", "Si 1.981 -0.185 -0.182", "Si 1.240 -2.302 0.526", "Si -0.736 2.389 -0.426", "H 2.243 3.008 1.614", "H 0.052 -0.396 3.721", "H -1.915 0.724 2.873", "H -1.702 -2.949 1.753", "H -3.542 -0.747 -0.473", "H -2.273 -2.315 -1.782", "H -1.847 1.025 -3.154", "H 1.828 1.151 -3.103", "H 1.306 -1.205 -3.169", "H 3.453 0.009 -0.069", "H 1.387 -3.340 -0.531", "H 1.971 -2.763 1.740", "H -0.075 3.524 -1.130", "H -1.987 2.892 0.205"], "the reactants' complex": ["O -2.251 0.064 -0.078", "Si -0.645 -0.373 -0.211", "Si 0.328 0.442 -2.195", "Si 2.077 -1.098 -2.504", "Si 0.877 -3.106 -2.292", "Si -0.267 -2.727 -0.271", "Si 1.328 -3.134 1.409", "Si 2.544 -1.125 1.354", "Si 3.610 -0.907 -0.731", "Si 0.767 0.407 1.510", "O -1.043 3.753 0.006", "O -1.779 3.081 2.551", "O -3.097 0.723 2.330", "O -2.949 2.372 -1.394", "H -2.746 0.132 3.013", "H 0.788 1.851 -2.060", "H -0.620 0.366 -3.343", "H 2.775 -0.947 -3.812", "H 1.741 -4.317 -2.241", "H -0.064 -3.252 -3.438", "H -1.512 -3.530 -0.125", "H 0.689 -3.296 2.745", "H 2.151 -4.344 1.136", "H 3.538 -0.992 2.456", "H 4.658 -1.959 -0.865", "H 4.291 0.417 -0.805", "H 1.183 1.822 1.312", "H 0.133 0.284 2.852", "H -0.177 3.374 -0.210", "H -1.685 3.279 -0.580", "H -1.498 3.347 1.638", "H -2.335 3.809 2.868", "H -2.627 1.589 2.467", "H -2.596 0.257 0.846", "H -2.770 1.488 -0.993", "H -2.815 2.251 -2.346"], "saddle 1": ["O 1.348 2.045 -0.776", "Si 1.087 0.421 -0.396", "Si 1.816 -1.326 -1.785", "Si 0.248 -3.029 -1.323", "Si -0.343 -2.570 0.906", "Si -0.832 -0.271 0.796", "Si -2.928 -0.098 -0.239", "Si -2.579 -0.688 -2.477", "Si -1.735 -2.873 -2.570", "Si -0.806 0.770 -2.981", "O 1.084 3.847 1.278", "O 0.282 1.394 4.646", "O 2.006 2.054 2.840", "O 2.185 0.334 0.942", "H 0.845 2.288 -1.574", "H 1.962 -1.013 -3.229", "H 3.147 -1.835 -1.320", "H 0.868 -4.378 -1.484", "H -1.497 -3.396 1.361", "H 0.795 -2.835 1.831", "H -0.829 0.337 2.159", "H -3.413 1.312 -0.164", "H -3.909 -0.924 0.525", "H -3.885 -0.668 -3.214", "H -2.684 -3.900 -2.046", "H -1.457 -3.243 -3.990", "H -0.464 0.394 -4.409", "H -1.592 2.046 -3.242", "H 1.173 3.304 0.454", "H 1.663 4.614 1.151", "H 0.674 0.859 5.357", "H -0.403 0.827 4.253", "H 2.087 1.307 2.142", "H 1.323 1.777 3.546", "H 3.128 0.264 0.723", "H 1.635 2.856 2.309"], "intermediate 1": ["O 0.582 1.248 1.404", "Si 0.989 -0.324 0.986", "Si 1.085 -0.659 -1.357", "Si -0.436 -2.413 -1.736", "Si -0.340 -3.637 0.272", "Si -0.489 -1.928 1.878", "Si -2.680 -1.079 1.835", "Si -3.183 -0.061 -0.226", "Si -2.621 -1.579 -1.931", "Si -2.038 2.006 -0.431", "O 2.375 3.052 0.807", "O 0.994 3.506 -1.292", "O 2.558 -0.535 1.526", "O 4.310 1.399 0.530", "H 2.711 -0.705 2.470", "H 2.467 -1.096 -1.709", "H 0.772 0.563 -2.142", "H -0.065 -3.230 -2.927", "H -1.452 -4.621 0.384", "H 0.946 -4.378 0.396", "H -0.077 -2.360 3.245", "H -3.609 -2.202 2.157", "H -2.815 -0.084 2.941", "H -4.682 0.001 -0.268", "H -2.761 -0.917 -3.262", "H -3.546 -2.751 -1.941", "H -3.077 2.858 0.279", "H -2.436 2.309 -1.864", "H 1.706 2.396 1.196", "H 1.933 3.292 -0.094", "H 0.173 3.033 -1.003", "H 1.303 3.006 -2.065", "H -0.179 1.619 0.846", "H 3.822 0.608 0.861", "H 4.549 1.190 -0.387", "H 3.211 2.478 0.623"], "saddle 2": ["O -2.913 0.047 -0.639", "Si -1.326 0.460 -0.271", "Si -1.229 2.478 0.986", "Si -0.052 1.915 2.943", "Si -0.636 -0.342 3.260", "Si -0.334 -1.207 1.096", "Si 1.991 -1.304 0.750", "Si 2.937 0.845 0.648", "Si 2.263 2.015 2.571", "Si 2.187 1.828 -1.373", "O -0.881 -1.248 -3.400", "O -3.419 -1.376 -2.966", "O -0.612 0.618 -1.744", "O 0.253 -3.316 -2.308", "H -3.515 -0.152 0.096", "H -2.616 2.900 1.341", "H -0.591 3.591 0.233", "H -0.434 2.780 4.097", "H -2.055 -0.464 3.700", "H 0.218 -1.011 4.280", "H -0.961 -2.549 0.911", "H 2.587 -2.152 1.825", "H 2.258 -2.017 -0.537", "H 4.418 0.666 0.794", "H 2.672 3.447 2.463", "H 2.941 1.468 3.784", "H 2.511 3.289 -1.171", "H 3.298 1.401 -2.305", "H -0.705 -0.449 -2.737", "H -0.435 -2.065 -2.989", "H 1.065 -3.031 -1.855", "H -3.763 -2.259 -2.760", "H 0.450 1.155 -1.696", "H -1.890 -1.395 -3.330", "H -3.366 -0.906 -2.100", "H -0.314 -3.659 -1.598"], "the products' complex": ["O 0.696 0.420 -2.969", "Si 0.179 0.176 -1.417", "Si -2.171 -0.105 -1.468", "Si -2.533 -2.087 -0.247", "Si -0.616 -3.366 -0.722", "Si 1.092 -1.776 -0.457", "Si 1.358 -1.365 1.834", "Si -0.628 -0.568 2.810", "Si -2.535 -1.730 2.073", "Si -1.009 1.729 2.495", "O -0.551 3.789 -0.781", "O 3.410 0.551 -2.952", "O 3.416 1.520 -0.369", "O 0.652 1.418 -0.419", "H 3.536 0.907 -2.038", "H -2.915 1.058 -0.917", "H -2.618 -0.324 -2.873", "H -3.799 -2.766 -0.644", "H -0.476 -4.530 0.195", "H -0.650 -3.879 -2.120", "H 2.381 -2.189 -1.081", "H 1.749 -2.617 2.543", "H 2.444 -0.369 2.055", "H -0.514 -0.777 4.284", "H -2.599 -3.058 2.747", "H -3.747 -0.964 2.479", "H -1.826 2.213 3.642", "H 0.250 2.515 2.462", "H -0.553 4.062 -1.712", "H -1.489 3.697 -0.550", "H 3.795 1.218 -3.541", "H 1.684 0.469 -3.080", "H 2.436 1.552 -0.272", "H 3.710 0.886 0.302", "H 0.220 2.306 -0.547", "H -1.781 1.985 1.256"], "saddle 3": ["O -0.930 2.251 -1.113", "Si -0.474 0.581 -1.020", "Si 0.023 -0.819 -2.863", "Si 0.832 -2.770 -1.813", "Si -0.526 -2.919 0.096", "Si -0.375 -0.741 0.973", "Si 1.707 -0.676 2.052", "Si 3.147 -0.469 0.216", "Si 3.038 -2.420 -1.083", "Si 1.984 1.256 -0.874", "O -2.377 3.007 1.015", "O -3.789 1.071 0.729", "O -0.664 2.605 3.038", "O -2.269 0.172 -1.078", "H -0.184 2.864 -1.195", "H -1.150 -1.197 -3.710", "H 1.056 -0.271 -3.789", "H 0.770 -3.980 -2.684", "H -0.074 -3.987 1.034", "H -1.929 -3.242 -0.296", "H -1.507 -0.494 1.916", "H 1.932 -1.868 2.918", "H 1.838 0.531 2.920", "H 4.563 -0.204 0.612", "H 3.511 -3.608 -0.315", "H 3.939 -2.286 -2.265", "H 2.231 2.465 -0.007", "H 2.700 1.596 -2.152", "H -3.146 2.041 0.964", "H -1.755 2.868 1.785", "H -3.199 0.621 -0.009", "H -3.768 0.486 1.505", "H 0.231 2.467 2.688", "H -0.868 1.779 3.507", "H -1.818 2.848 0.201", "H -2.703 0.440 -1.903"], "intermediate 2": ["O -1.607 -2.034 0.327", "Si -1.239 -0.426 -0.177", "Si -2.623 1.442 0.141", "Si -1.089 3.224 -0.102", "Si 0.386 2.389 -1.728", "Si 0.925 0.272 -0.851", "Si 2.481 0.695 0.850", "Si 1.168 1.620 2.554", "Si 0.198 3.624 1.822", "Si -0.541 0.007 2.533", "O -1.676 -0.801 -1.847", "O -0.402 -2.763 -3.134", "O 2.228 -3.363 0.059", "O -0.152 -3.827 -0.849", "H -1.538 -2.166 1.286", "H -3.668 1.625 -0.918", "H -3.333 1.491 1.448", "H -1.772 4.480 -0.531", "H 1.567 3.277 -1.929", "H -0.303 2.260 -3.045", "H 1.487 -0.602 -1.925", "H 3.091 -0.578 1.340", "H 3.600 1.541 0.341", "H 1.967 1.875 3.793", "H -0.670 4.178 2.903", "H 1.209 4.676 1.508", "H 0.108 -1.188 3.208", "H -1.547 0.438 3.578", "H -2.615 -1.001 -1.990", "H 2.193 -2.789 0.842", "H 0.436 -2.435 -3.496", "H -0.860 -1.961 -2.748", "H 2.744 -2.858 -0.591", "H -0.764 -3.182 -0.347", "H 0.791 -3.655 -0.494", "H -0.178 -3.483 -1.830"], "saddle 4": ["O -1.567 -1.983 0.287", "Si -1.274 -0.429 -0.349", "Si -2.625 1.420 0.153", "Si -1.103 3.214 -0.067", "Si 0.384 2.414 -1.703", "Si 0.919 0.284 -0.858", "Si 2.419 0.650 0.904", "Si 1.146 1.627 2.608", "Si 0.201 3.630 1.841", "Si -0.596 0.055 2.688", "O -1.704 -0.808 -1.975", "O -0.435 -2.885 -3.164", "O 2.290 -3.378 -0.035", "O -0.121 -3.842 -0.830", "H -1.452 -1.990 1.254", "H -3.671 1.623 -0.902", "H -3.338 1.395 1.455", "H -1.811 4.456 -0.497", "H 1.570 3.304 -1.862", "H -0.284 2.313 -3.032", "H 1.500 -0.580 -1.929", "H 2.958 -0.658 1.388", "H 3.589 1.430 0.402", "H 2.018 1.935 3.788", "H -0.654 4.220 2.913", "H 1.211 4.671 1.487", "H 0.076 -1.050 3.487", "H -1.521 0.613 3.750", "H -2.648 -0.938 -2.153", "H 2.298 -2.800 0.746", "H 0.392 -2.586 -3.574", "H -0.887 -2.059 -2.844", "H 2.775 -2.880 -0.713", "H -0.714 -3.184 -0.332", "H 0.837 -3.666 -0.513", "H -0.178 -3.537 -1.820"]}, "run_times": ["search by a learned potential (OrbMol-v2) plus a model of solvation (36 atoms): 776 s on 32 vCPUs (Intel Xeon).", "convergence of saddles, with the descents to their ends, by B3LYP-D4 in C-PCM water, in PySCF, 8 runs (36 atoms): 1,519 to 4,602 s each on 16 vCPUs (AMD EPYC, Intel Xeon).", "relaxation of the lowest candidates by B3LYP-D4 in C-PCM water, in PySCF, 7 runs (24 to 36 atoms): 134 to 2,808 s each on 16 vCPUs (AMD EPYC, Intel Xeon).", "vibrations by B3LYP-D4 in C-PCM water, in PySCF, 18 runs (24 to 36 atoms): 649 to 1,360 s each on 32 vCPUs (AMD EPYC, Intel Xeon).", "def2-TZVPD single points in PySCF, in four functionals in SMD water, and in ωB97M-V also in C-PCM and a vacuum, 12 runs (27 to 36 atoms): 600 to 1,679 s each on 8 vCPUs (AMD EPYC, Intel Xeon).", "search by a learned potential (OrbMol-v2) plus a model of solvation, 3 runs (12 to 27 atoms): 40 to 310 s each on 16 vCPUs (AMD EPYC).", "relaxation of the lowest candidates by B3LYP-D4 in C-PCM water, in PySCF, 2 runs (3 to 12 atoms): 17 to 133 s each on 4 vCPUs (AMD EPYC).", "vibrations by B3LYP-D4 in C-PCM water, in PySCF, 2 runs (3 to 12 atoms): 7 to 235 s each on 4 vCPUs (AMD EPYC, Intel Xeon).", "search by a learned potential (OrbMol-v2) plus a model of solvation (3 atoms): 10 s on 4 vCPUs (AMD EPYC).", "def2-TZVPD single points in PySCF, in four functionals in SMD water, and in ωB97M-V also in C-PCM and a vacuum, 3 runs (3 to 24 atoms): 18 to 795 s each on 4 vCPUs (AMD EPYC)."]}